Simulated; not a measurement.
{"formula": "Ba2MnScS5", "space_group": "Cmc2_1", "property": "Bader charges", "method": {"name": "r²SCAN+rVV10, with Bader's analysis of the density", "program": "our DFT code", "known_error": "In our tests on over 100 crystals, our DFT code's and VASP's mean charges of an element differed by 0.01 e in the median, and by about 0.3 e at most, in perchlorates, where our DFT code's match a calculation with all the electrons."}, "notes": ["Sites are numbered by element in the order of the structure's list, and are given only where an element's atoms differ by 0.05 e or more.", "A Bader charge is not an oxidation state: in a salt it's usually smaller, and in an alloy it also counts how the atoms share the space.", "Our own script averages the atoms' charges, and gives any maximum of the density on a bond between two like atoms of a non-metal or metalloid to those atoms.", "The remaining notes are on the crystal's structure and ground state.", "Without a U, the gap in r²SCAN+rVV10 of a compound with moments on an open d shell can be several times too narrow.", "r²SCAN+rVV10 can choose the wrong magnetic order, or give one to a crystal that really has none."], "structure": {"cell": {"a": 4.081, "b": 17.463, "c": 12.451}, "sites": [["Ba", "4a", 0, 0.1255, 0], ["Ba", "4a", 0, 0.1276, 0.3622], ["Mn", "4a", 0, 0.4394, 0.2486], ["Sc", "4a", 0, 0.2004, 0.6684], ["S", "4a", 0, 0.0382, 0.6701], ["S", "4a", 0, 0.3085, 0.0388], ["S", "4a", 0, 0.3123, 0.3121], ["S", "4a", 0, 0.3396, 0.6799], ["S", "4a", 0, 0.4964, 0.4075]], "relaxed_in": "r²SCAN+rVV10", "starting_structure": "a calculated one from the Alexandria database"}, "values": {"mean_charges_e": {"Ba": 1.48, "Mn": 1.22, "Sc": 1.86, "S": -1.21}, "charges_of_unlike_sites_e": {"S1": -1.11, "S2": -1.31, "S3": -1.27, "S4": -1.31, "S5": -1.04}, "mean_basin_volumes_Å3": {"Ba": 25.4, "Mn": 11.8, "Sc": 10.6, "S": 29.7}}, "ground_state": {"method": "r²SCAN+rVV10", "program": "our DFT code", "energy_above_hull_meV_per_atom": 63, "magnetic_order": "antiferromagnetic"}, "run_times": {"this_property": ["Our DFT code, r²SCAN+rVV10 single point with Bader charges (36 atoms, 96 k-points, spin-polarised): 3.5 min on 16 vCPUs (AMD EPYC)."]}}